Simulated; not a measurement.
{"formula": "Tl2(SH)Br", "space_group": "P2_1/m", "property": "band gap", "method": {"name": "HSE06, without phonons or spin–orbit coupling, but for the values that name the coupling", "program": "dft", "known_error": "In our tests on ten halides of Tl or Pb, HSE06 without spin–orbit coupling missed the measured gap by 0.3 eV on average, either way."}, "notes": ["HSE06's band edges were sought on its k-mesh, at points where the ground state's bands lie at or near their edges, and where its own levels pointed to a narrower gap. So a place that symmetry doesn't fix is usually taken from those bands, and is only rough.", "The change that spin–orbit coupling makes to the gap is from HSE06 made self-consistent with it.", "In our tests on five halides of Tl or Pb, HSE06's gap with the coupling was 0.4 to 1.0 eV narrower than the measured one.", "Coordinates of k are in the reciprocal axes of the conventional cell."], "caution": "The crystal's structure or ground state is in some doubt; see the notes after the results.", "values": {"band_gap_eV": 2.32, "gap_type": "indirect", "valence_top_at": "near k = (0.3, 0, −0.1)", "conduction_bottom_at": "near k = (0.5, 0.41, 0)", "least_direct_gap_eV": 2.37, "least_direct_gap_at": "near k = (0.5, 0.39, 0)", "band_gap_with_spin_orbit_eV": 2.13, "least_direct_gap_with_spin_orbit_eV": 2.18}, "structure": {"cell": {"a": 6.442, "b": 4.6, "c": 9.246, "beta": 109.22}, "sites": [["Tl", "2e", 0.2664, 0.25, 0.4336], ["Tl", "2e", 0.2823, 0.25, 0.9949], ["H", "2e", 0.5671, 0.25, 0.7743], ["S", "2e", 0.7871, 0.25, 0.8055], ["Br", "2e", 0.76, 0.25, 0.3001]], "relaxed_in": "r²SCAN+rVV10", "starting_structure": "a calculated one, made by putting other elements into a structure from the Materials Project or the Crystallography Open Database and relaxing it with the learned potential PET-OMat"}, "ground_state": {"method": "r²SCAN+rVV10", "program": "dft", "energy_above_hull_meV_per_atom": 14, "band_gap_eV": 2.0, "band_gap_with_spin_orbit_eV": 1.8, "magnetic_order": "none"}, "notes_on_the_results": {"notes": ["The remaining notes are on the crystal's structure and ground state.", "The crystal's relaxation moved far from the starting structure."]}, "run_times": {"this_property": ["HSE06 single point with band energies, 2 runs (10 atoms): 7 s (36 k-points, bands at 9 k-points) and 8 s (18 k-points, bands at 3 k-points) on 16 vCPUs.", "HSE06+SOC single point with band energies (10 atoms, 18 k-points, bands at 3 k-points): 65 s on 16 vCPUs (Intel Xeon).", "Together these used 21 vCPU-minutes."]}}